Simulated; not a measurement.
{"formula": "MgCu4P3", "space_group": "P4/mmm", "property": "plasma frequency and Fermi velocity", "method": {"name": "r²SCAN", "program": "The DFT code and BoltzTraP2 26.3.1", "known_error": "In our tests on 28 metals, its plasma frequencies missed the measured ones by 13% in the median and were mostly too high, most of all in the magnets Fe and FeSn, at 1.7 and 2.6 times the measured."}, "notes": ["BoltzTraP2 interpolated the bands from 175 irreducible k-points. The sums over the Fermi surface are at 300 K, without spin–orbit coupling. The plasma frequency is Drude's, unscreened. All electrons are taken to have one mean free path λ, which isn't calculated. Correlations that make electrons heavier are left out."], "values": {"plasma_frequency_eV": 3.92, "rms_fermi_velocity_1e5_m_per_s": 6.3, "resistivity_times_mean_free_path_1e-16_ohm_m2": 21.6, "lowest_plasma_frequency_eV": 3.74, "highest_plasma_frequency_eV": 4.01, "resistivity_times_mean_free_path_along_best_axis_1e-16_ohm_m2": 20.8, "resistivity_times_mean_free_path_along_worst_axis_1e-16_ohm_m2": 23.4}, "structure": {"cell": {"a": 3.865, "c": 7.556}, "sites": [["Mg", "1a", 0, 0, 0], ["Cu", "4i", 0, 0.5, 0.31], ["P", "1b", 0, 0, 0.5], ["P", "2h", 0.5, 0.5, 0.1458]], "relaxed_in": "r²SCAN", "starting_structure": "a calculated one from the Alexandria database"}, "ground_state": {"method": "r²SCAN", "program": "dft", "energy_above_hull_meV_per_atom": 77, "magnetic_order": "none"}, "notes_on_the_results": {"notes": ["The plasma frequency is 4.01 eV in the ab plane and 3.74 along c, with a root mean square of 3.92. On their own k-mesh, these sums have 0.21 states per eV and atom at the Fermi level.", "The resistivity times λ is 20.8 × 10⁻¹⁶ Ω m² in the ab plane and 23.4 along c, with a harmonic mean of 21.6."]}, "run_times": {"this_property": ["r²SCAN single point with band energies, 2 runs (8 atoms, 384 k-points): 10 s (bands at 75 k-points) and 11 s (bands at 175 k-points) on 4 vCPUs (AMD EPYC).", "r²SCAN single point with band energies (8 atoms, 384 k-points, bands at 320 k-points): 7 s on 16 vCPUs (AMD EPYC).", "BoltzTraP2, band interpolation and Boltzmann transport, 2 runs (8 atoms, 4 bands): 5 s (75 irreducible k-points) and 6 s (175 irreducible k-points) on 4 vCPUs (AMD EPYC).", "Together these used 4.0 vCPU-minutes."]}}